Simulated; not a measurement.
{"formula": "Rb2NaPaS4", "space_group": "P2/m", "property": "effective masses", "method": {"name": "r²SCAN+rVV10 without spin–orbit coupling or phonons, as the bare bands' conductivity masses, averaged over each edge's carriers at 300 K", "program": "The DFT code and BoltzTraP2 26.3.1"}, "notes": ["A carrier's mass is the harmonic mean over directions.", "The distance to the next band is the least at one k-point, among the states within 0.1 eV of the edge.", "Values are capped at 50 mₑ. A heavier mass is only rough, and the interpolation's noise can make it far too light.", "In reality an actinide's 5f bands are much changed by spin–orbit coupling and by correlation, which are left out, so the figures for any edge that is made of them are only a rough guide.", "Coordinates of k are in the reciprocal axes of the conventional cell.", "The remaining notes are on the crystal's structure and ground state.", "Few compounds of Pa have been made, so a missing competing phase is likelier than usual.", "The gap in r²SCAN+rVV10 is typically 20 to 30% too narrow, by our tests.", "With spin–orbit coupling a gap in r²SCAN+rVV10 is usually too narrow, so it needn't be nearer the real one than the gap without."], "caution": "Some of these results are doubtful; see the notes after them.", "values": {"electron_mass_mₑ": 9.0, "electron_masses_by_direction_mₑ": {"along b": 3.2, "along [101]": "over 50", "at 6° from [10−1]": "over 50"}, "electron_density_of_states_mass_mₑ": 15, "effective_density_of_conduction_states_at_300_K_per_cm3": 1.4e+21, "conduction_bottom_at": "zone-boundary point k = (0.5, 0.5, 0)", "distance_to_the_next_conduction_band_eV": 0.02, "hole_mass_mₑ": 2.1, "hole_masses_by_direction_mₑ": {"at 4° from the normal to the ab plane": 1.4, "along b": 1.8, "at 4° from a": 5.5}, "hole_density_of_states_mass_mₑ": 3.0, "effective_density_of_valence_states_at_300_K_per_cm3": 1.3e+20, "valence_top_at": "zone-boundary point k = (0.5, 0, −0.5)", "distance_to_the_next_valence_band_eV": 0.18}, "structure": {"cell": {"a": 7.056, "b": 4.163, "c": 7.88, "beta": 107.2}, "sites": [["Rb", "1a", 0, 0, 0], ["Rb", "1e", 0.5, 0.5, 0], ["Na", "1f", 0, 0.5, 0.5], ["Pa", "1g", 0.5, 0, 0.5], ["S", "2m", 0.2666, 0, 0.6941], ["S", "2n", 0.2883, 0.5, 0.309]], "relaxed_in": "r²SCAN+rVV10", "starting_structure": "a calculated one from the Alexandria database"}, "ground_state": {"method": "r²SCAN+rVV10", "program": "dft", "energy_above_hull_meV_per_atom": 20, "magnetic_order": "none"}, "notes_on_the_results": {"notes": ["Electrons, whose edge lies at the zone-boundary point k = (0.5, 0.5, 0): 3.18 mₑ along b, 54 along [101] and 630 at 6° from [10−1], with a harmonic mean of 8.97. Their density-of-states mass, with all bands and valleys, is 14.9 mₑ. At the edge's own wavevector, the next band lies 0.02 eV higher. Among the states within 0.1 eV of the edge, that vertical distance is no smaller."], "on_the_method": {"known_error": "We have no test on bands as narrow as its electrons', whose masses depend strongly on the functional, and whose real carriers often hop as small polarons."}}, "run_times": {"this_property": ["r²SCAN+rVV10 single point with band energies, 5 runs (8 atoms, 48 k-points): from 5 s (bands at 74 k-points) to 20 s (bands at 320 k-points) on 16 vCPUs, summing to 56 s.", "r²SCAN+rVV10 single point with band energies (8 atoms, 48 k-points, bands at 1 k-point): 9 s on 4 vCPUs (Intel Xeon).", "BoltzTraP2, band interpolation and Boltzmann transport (8 atoms, 7 bands, 552 irreducible k-points): 6 s on 4 vCPUs (AMD EPYC).", "Together these used 16 vCPU-minutes."]}}